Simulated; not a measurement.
{"film": "amorphous In–Ga–Zn oxide (In:Ga:Zn = 3:1:2)", "defect": "an added water molecule", "series": "Water molecules in amorphous In–Ga–Zn oxide (In:Ga:Zn = 3:1:2), from site to site", "method": "Plane-wave PAW DFT in our DFT code, at the one k-point (¼, ¼, ¼) and at the film's own fixed lattice. r²SCAN found the structures, with the middle of a smooth cutoff at 330 eV in the searches and then at 540 eV. HSE06, DD-PBE0 and HISS are single points at those structures, at 510 eV. DD-PBE0 has 1/ε∞ = 0.26 of exact exchange, by the film's calculated ε∞, and HISS is a double range-separated hybrid. An even number of electrons was relaxed without spin, and then tested for a lower magnetic state in r²SCAN, but not in the hybrids. \"HSE06, relaxed\" is no single point, but has each structure converged again in HSE06. At each charge DFT relaxed starting structures about the site. Where a first round of those gave a form of the wanted sort, with an even number of electrons, a learned potential proposed more. The lowest form of that sort was taken, which needn't be the lowest in the cell. Where hops were searched, it then settled, step by step, into any lower minimum that it reaches with its charge kept, either over less than 0.2 eV or, if that minimum is no hop away, by a way no higher than its lowest hop. The film wasn't annealed about it. Only the neutral molecule was searched, whole or split into two hydroxyls. For those, each H in turn was also tried on every O within 6 Å of the chosen one, so they needn't be neighbours. The first starts lay within about 3.5 Å of the chosen O, and were followed wherever they relaxed to. No dispersion correction was added, which would lower a molecule's energy in the film. Its turning and rattling are treated as harmonic vibrations, which is crude in a wide void. A formation energy counts from the free molecule at rest. The edges are from a 2×2×2 mesh through Γ. Electrons that spread over more than a quarter of the atoms are the band's, and give no value. Atoms' charges and spins, lengths and harmonic wavenumbers are r²SCAN's, the last with all but the defect's own atoms held. A free energy adds the ideal gases, those atoms' modes and an O₂'s spin states, less the chosen O's three modes for each O of the film that those atoms include or replace, and no other change in the film's vibrations or edges. To see whether the glass itself had relaxed, each of r²SCAN's forms was undone and relaxed, which can miss a gain. A form one hop away wasn't, and may include one. It's the end of a hop that was recorded, and others may end lower. In, Ga and Zn count as bonded to O, F or N within 2.65, 2.35 and 2.5 Å, and to Cl within 0.35 more. Two anions are bonded within 2.1 Å, or 2.3 with Cl. A metal's count of O leaves out an added O₂. Its bond to O is broken or made if it passes that length by 0.15 Å on both sides. Coordinates are in Å from the middle of the defect's anions, or from the O that has most of a lone hole, as are a form's distances to the chosen site and to other forms. The film's change leaves out any atom that is added or taken out, with its bonds.", "film's_making": "The film is modelled by 7 cubic, periodic and stoichiometric cells of 168 atoms, with no surface and no hydrogen of their own. A learned potential cooled each from a melt, at 10 K/ps from 1,900 to 700 K, at no pressure. 1 more of this film's cells was dropped for beginning to crystallise. r²SCAN relaxed the cells to zero pressure, though a cube keeps a shear stress of about 1 GPa, and aged them: it put a vacancy (neutral, and +2) or a proton at each O, or a hydride beside each metal atom, relaxed, undid that and relaxed again, and kept any form that was over 0.04 eV lower with no O–O or metal–metal bond. A wider search can still find lower ones. A sputtered or ALD film isn't made so, and its structure may differ.", "known_errors": "At 30 sites of ten such defects in three compositions, r²SCAN's search was repeated with up to twice the starts and other random shakes. Of their 55 forms, 51 kept their energy within 0.05 eV. The other four differed by 0.3 to 0.5 eV (20 to 35% of r²SCAN's mean gap), two each way, so a search can miss a lower form. In cells four times as large, relaxed again in r²SCAN at the lower cutoff and with no new search, 55 formation energies moved by 0.13 eV, and 39 levels by 0.12 (root mean squares; both about 9% of that gap). Those of charged added O, of two holes and of two trapped electrons moved by up to 0.5. At the same structures, 16 r²SCAN levels differed in VASP by 0.04 eV, and 47 formation energies by 0.08 (root mean squares; 3 and 6% of that gap).", "lab_check": "No energy or level of this defect in an amorphous film was compared with a measurement, so those and their trends with composition are unchecked. In crystals, the enthalpies of making Zn(OH)₂, GaOOH and In(OH)₃ from their metals' oxides and water vapour were compared with measured ones, at 298 K and with r²SCAN's harmonic modes. HSE06's were 20% off (0.14 eV for each H₂O; a root mean square), within our bar of 0.2 eV, DD-PBE0's 19%, HISS's 18% and r²SCAN's 6%. HSE06's changes between metals were off by 97% of the measured changes (0.2 eV), which misses our bar of 50%, mostly as it binds GaOOH's water too weakly. The other hybrids' were about as far off, and r²SCAN's by 25%.", "cell": {"atoms": "In36 Ga12 Zn24 O96", "side_Å": 12.89, "film's_density_g/cm³": 6.19}, "site": "cell 7, site 144, an O that was chosen beside its cell's widest void", "cell's_gap_eV": {"r²SCAN": 1.17, "HSE06": 2.23, "DD-PBE0": 3.02, "HISS": 3.18, "HSE06, relaxed": 2.19}, "charges": [{"charge": "0", "starting_structures": "178", "it_is": "two hydroxyls", "its_anions": [{"atom": "O", "its_metals_(and_how_many_O_each_has)": "Zn at 1.90 Å (5 O), Zn at 1.96 Å (4 O)", "Bader_charge_e": -1.25}, {"atom": "O", "its_metals_(and_how_many_O_each_has)": "Zn at 1.93 Å (4 O), Zn at 2.04 Å (5 O), Zn at 2.13 Å (4 O)", "Bader_charge_e": -1.28}], "hydrogen": [{"nearest_O_Å": 0.978, "next_O_Å": 1.91, "between_those_O_Å": 2.77, "nearest_O's_metals": "Zn at 1.93 Å (4 O), Zn at 2.04 Å (5 O), Zn at 2.13 Å (4 O)", "other_H_Å": 4.627, "Bader_charge_e": 0.61}, {"nearest_O_Å": 0.968, "next_O_Å": 2.1, "between_those_O_Å": 3.06, "nearest_O's_metals": "Zn at 1.90 Å (5 O), Zn at 1.96 Å (4 O)", "other_H_Å": 4.627, "Bader_charge_e": 0.58}], "from_the_chosen_site_Å": 4.02, "film's_change": {"furthest_move": "Zn by 1.15 Å", "move_over_0.5_Å": "1 Zn, 4 O and 1 In", "bonds_broken": "2 In–O and 4 Zn–O", "bonds_made": "2 In–O and 3 Zn–O"}, "atoms_within_3.5_Å_xyz": "O 0.44 -0.89 -0.24; Zn -0.55 0.12 1.11; H 1.92 -0.20 1.08; O -0.91 1.99 0.46; H -2.27 -0.70 -0.81; In 1.78 -0.41 -1.79; O -2.36 -0.58 1.09; Ga 0.17 -2.72 -0.26; O 0.14 0.50 2.92; O 1.89 1.74 -1.60; O 2.51 0.29 1.67; O -2.51 -0.29 -1.67; Zn -2.26 1.74 -1.05; In 0.60 3.03 -0.54; O -1.05 1.95 -2.49", "its_own_atoms'_wavenumbers_cm⁻¹": [3654, 3492, 967, 952, 705, 613, 535, 461, 354, 330, 287, 206], "formation_energy_eV": {"r²SCAN": -1.95, "HSE06": -1.69, "DD-PBE0": -1.73, "HISS": -2.01, "HSE06, relaxed": -1.66}, "to_add_for_a_free_energy_eV": {"against": "0.01 bar of H₂O"}, "lowest_form_of_the_other_sort": {"it_is": "a whole molecule", "its_anions": [{"atom": "O", "its_metals_(and_how_many_O_each_has)": "Zn at 2.00 Å (4 O), Zn at 2.32 Å (5 O)", "Bader_charge_e": -1.25}], "hydrogen": [{"nearest_O_Å": 0.977, "next_O_Å": 1.88, "between_those_O_Å": 2.75, "nearest_O's_metals": "Zn at 2.00 Å (4 O), Zn at 2.32 Å (5 O)", "other_H_Å": 1.602, "Bader_charge_e": 0.6}, {"nearest_O_Å": 1.097, "next_O_Å": 1.34, "between_those_O_Å": 2.43, "nearest_O's_metals": "Zn at 2.00 Å (4 O), Zn at 2.32 Å (5 O)", "other_H_Å": 1.602, "Bader_charge_e": 0.63}], "from_the_chosen_site_Å": 3.36, "film's_change": {"furthest_move": "O by 0.43 Å", "bonds_broken": "1 Zn–O"}, "atoms_within_3.5_Å_xyz": "O 0.00 0.00 0.00; H -0.08 -0.97 0.02; H 0.18 0.22 1.06; Zn -1.81 0.37 -0.74; Zn 0.81 0.77 -2.03; O 0.31 0.33 2.39; O -1.04 -0.04 -2.44; O -0.90 -2.47 0.80; O -1.19 2.50 1.11; O 2.86 -0.03 0.85; O 1.36 2.45 -1.30; Zn 0.39 3.14 0.21; O 1.92 -2.71 -0.44; Zn 2.20 1.03 2.31; Ga -0.79 1.76 2.74; In -0.39 -1.74 2.86; O -3.22 -1.04 -0.53; Ga 2.72 -1.85 0.97; Ga 0.24 -3.45 -0.27", "its_own_atoms'_wavenumbers_cm⁻¹": [3519, 1766, 1475, 1231, 894, 625, 479, 277, 186], "formation_energy_eV": {"r²SCAN": -0.75, "HSE06": -0.45, "DD-PBE0": -0.47, "HISS": -0.59, "HSE06, relaxed": -0.43}, "to_add_for_a_free_energy_eV": {"against": "0.01 bar of H₂O", "100 °C": 0.8}}}], "two_hydroxyls_over_the_whole_molecule_eV": {"r²SCAN": -1.2, "HSE06": -1.24, "DD-PBE0": -1.26, "HISS": -1.42, "HSE06, relaxed": -1.23}, "notes": ["At charge 0, the film doesn't go back once the defect is undone, but in r²SCAN stays 0.08 eV over where it began."], "note_on_the_runs": "A run of rough relaxations has up to four, with the time of all and the steps of the longest.", "run_times": ["rough r²SCAN relaxations of a search, in our DFT code, 49 runs (168 to 171 atoms): 74 to 2,253 s each on 4 vCPUs (AMD EPYC, Intel Xeon).", "relaxations with a learned potential, and not DFT (171 atoms): 6 s on one shared H100.", "r²SCAN relaxation and single point, in our DFT code, 3 runs (168 to 171 atoms): 170 to 1,158 s each on 8 vCPUs (AMD EPYC, Intel Xeon).", "single points in HSE06, DD-PBE0, HISS, with the search for lower states, in our DFT code, 2 runs (171 atoms): 52 to 61 s each on one H100.", "HSE06 relaxation and single point, in our DFT code, 2 runs (171 atoms): 25 to 45 s each on one H100.", "r²SCAN force constants by finite differences, in our DFT code, 3 runs (168 to 171 atoms): 528 to 974 s each on 8 vCPUs (Intel Xeon).", "the molecule H₂O in each method, with its modes, in our DFT code (3 atoms): 463 s on 8 vCPUs (Intel Xeon).", "rough r²SCAN relaxations of a search, in our DFT code (168 atoms): 68 s on 8 vCPUs (AMD EPYC).", "r²SCAN relaxation and single point, in our DFT code (168 atoms): 12 s on one H200.", "single points in HSE06, DD-PBE0, HISS, with the search for lower states, in our DFT code (168 atoms): 41 s on one H200.", "HSE06 relaxation and single point, in our DFT code (168 atoms): 31 s on one H200.", "single points in r²SCAN, HSE06, DD-PBE0, HISS, with the search for lower states, in our DFT code (168 atoms): 132 s on one H200.", "single points in HSE06, with the search for lower states, in our DFT code (168 atoms): 43 s on one H200."]}